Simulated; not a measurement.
{"formula": "K2PtI2Br4", "space_group": "I4/mmm", "property": "orbital make-up of the electronic states", "method": {"name": "r²SCAN+rVV10, with Löwdin's projections of the states", "program": "our DFT code", "known_error": "In our tests on 61 crystals, our DFT code and VASP agreed within 0.05 eV on a centre and 1 point on a share nine times in ten, but another choice of orbitals often changes a share by 10 to 60% of itself, and typically moves a centre by 0.1 eV, or by 0.3 for an early metal's d and 0.7 for a metal's p."}, "notes": ["Our DFT code projects the states on free atoms' orbitals, made orthogonal by Löwdin's method, and our own script averages over energy, so counts and shares are approximate.", "A shell's centre is the mean energy of the middle 80% of its filled states, over all its element's atoms, and its marks are the means around their 10% and 90% points. Its count includes its share of the bonds, so a formally empty shell has one too.", "Energies are from the valence-band top, and states are counted down to −12 eV, or −17 for K 3p, I 5p and Br 4p. A shell may have gaps between its marks, so its centre is a mean and needn't be a level. Weight in a distant band can pull a mark far out, and the centre too.", "The shares of the highest filled and the lowest empty state are means over any states that are degenerate with them. Those within 0.3 eV can differ, since a flatter band nearby can outweigh that state.", "The rest of the states lies in shells that aren't named, such as most elements' outer s, or in no orbital, as between the atoms. Most metals' empty p shells aren't projected on, so their neighbours' counts and shares take in part of that weight.", "These states are calculated without spin–orbit coupling, which would split Br 4p, I 5p and Pt 5d.", "The remaining notes are on the crystal's structure and ground state.", "With spin–orbit coupling a gap in r²SCAN+rVV10 is usually too narrow, so it needn't be nearer the real one than the gap without."], "caution": "The crystal's structure or ground state is in some doubt; see the notes after the results.", "structure": {"cell": {"a": 7.4, "c": 10.718}, "sites": [["K", "4d", 0, 0.5, 0.25], ["Pt", "2a", 0, 0, 0], ["I", "4e", 0, 0, 0.249], ["Br", "8h", 0.2373, 0.2373, 0]], "relaxed_in": "r²SCAN+rVV10", "starting_structure": "a calculated one from the Alexandria database"}, "values": {"filled_shells": {"K 3p": {"electrons_per_atom": 6.0, "centre_eV": -12.87, "lower_mark_eV": -12.9, "upper_mark_eV": -12.8}, "Pt 5d": {"electrons_per_atom": 8.4, "centre_eV": -3.64, "lower_mark_eV": -4.9, "upper_mark_eV": -0.9}, "I 5p": {"electrons_per_atom": 5.3, "centre_eV": -1.51, "lower_mark_eV": -4.1, "upper_mark_eV": -0.4}, "Br 4p": {"electrons_per_atom": 5.4, "centre_eV": -2.03, "lower_mark_eV": -4.6, "upper_mark_eV": -0.6}}, "shares_within_0.3_eV_of_the_valence_band_top_percent": {"I 5p": 54, "Br 4p": 45, "the rest": 1}, "shares_within_0.3_eV_of_the_conduction_band_bottom_percent": {"Pt 5d": 37, "Br 4p": 30, "I 5p": 26, "the rest": 8}, "shares_of_the_highest_filled_state_percent": {"I 5p": 55, "Br 4p": 45}, "shares_of_the_lowest_empty_state_percent": {"I 5p": 39, "Pt 5d": 37, "Br 4p": 16, "the rest": 8}}, "ground_state": {"method": "r²SCAN+rVV10", "program": "our DFT code", "energy_above_hull_meV_per_atom": 21, "magnetic_order": "none"}, "notes_on_the_results": {"notes": ["The highest energy at which K 3p holds most of the states is −12.79 eV, and the next band begins 0.65 eV above that.", "The remaining notes are on the crystal's structure and ground state.", "In our tests on compounds of Rh, Ir, Pd, Pt or Au with oxygen or a halogen, so narrow a gap in r²SCAN+rVV10 was typically 45 to 65% narrower than HSE06's, which may itself be too wide."]}, "run_times": {"this_property": ["Our DFT code, r²SCAN+rVV10 single point with density of states (9 atoms, 6×6×6 k-mesh, 11×11×11 k-mesh for the density of states): 10 s on 16 vCPUs (AMD EPYC)."]}}